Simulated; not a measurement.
{"formula": "Pr3Sb5O12", "space_group": "I-43m", "property": "elastic stiffness", "method": {"name": "r²SCAN, from the stresses under strains of about 1% with the atoms relaxed, at 0 K", "program": "our DFT code", "known_error": "In our tests of r²SCAN on semiconductors and insulators without moments, the bulk modulus was typically 6% from the measured one (167 crystals), and the shear modulus 4%, mostly too high (57)."}, "notes": ["The constants are the independent ones, in Voigt's notation.", "The first three moduli are a polycrystal's, as Hill's means of Reuss's and Voigt's bounds, and they give the sound speeds and the Debye temperature. The hydrostatic bulk modulus is a single crystal's, in the limit of zero pressure. The minimum conductivity is Cahill's estimate of what vibrations alone would carry in the same solid fully disordered, at high temperature, and isn't the crystal's.", "An elastically stable crystal can still have unstable vibrations.", "With 4f held in the core, any softening from those electrons' order or their response to a strain is left out. In our tests on 19 such crystals of trivalent lanthanides, eight of them elements, the bulk modulus was typically 4% from the measured one.", "The values leave out spin–orbit coupling.", "The remaining notes are on the crystal's structure and ground state.", "Pr is calculated as trivalent, with its 4f electrons held in the core, so their moment and levels are left out. Its PAW file is pslibrary's, regenerated with an added f projector that was set by agreement with VASP.", "Pr's filled 4f level can really lie above the anions' bands, and narrow the gap greatly.", "The gap in r²SCAN is usually too narrow, unless a real 4f level lies inside it.", "The ground state's values with spin–orbit coupling are our DFT code's without it, plus the changes that VASP finds in r²SCAN, since our DFT code can't add it with our PAW files that hold 4f electrons in the core."], "structure": {"cell": {"a": 11.112}, "sites": [["Pr", "12d", 0.25, 0.5, 0], ["Sb", "8c", 0.2476, 0.2476, 0.2476], ["Sb", "12e", 0.2797, 0, 0], ["O", "24g", 0.0971, 0.0971, 0.3897], ["O", "24g", 0.138, 0.138, 0.6671]], "relaxed_in": "r²SCAN", "starting_structure": "a measured one from the Crystallography Open Database"}, "values": {"bulk_modulus_GPa": 61.6, "shear_modulus_GPa": 41.0, "young_modulus_GPa": 101, "poisson_ratio": 0.23, "elastically_stable": true, "elastic_constants_GPa": {"C11": 122, "C12": 31.3, "C44": 38.3}, "density_g_per_cm3": 5.92, "hydrostatic_bulk_modulus_GPa": 61.6, "bulk_modulus_bounds_GPa": [61.6, 61.6], "shear_modulus_bounds_GPa": [40.8, 41.2], "universal_anisotropy_index": 0.04, "bulk_over_shear_modulus": 1.5, "young_moduli_along_x_y_z_GPa": [109, 109, 109], "linear_compressibilities_along_x_y_z_per_TPa": [5.41, 5.41, 5.41], "longitudinal_sound_speed_km_per_s": 4.43, "transverse_sound_speed_km_per_s": 2.63, "mean_sound_speed_km_per_s": 2.91, "debye_temperature_K": 336, "minimum_lattice_thermal_conductivity_W_per_m_K": 0.81}, "ground_state": {"method": "r²SCAN", "program": "our DFT code", "energy_above_hull_meV_per_atom": 0, "magnetic_order_without_4f_moments": "none"}, "run_times": {"this_property": ["Our DFT code, r²SCAN relaxation in a fixed cell for the elastic constants, 3 runs (40 atoms, 3×3×3 k-mesh): from 36 s (4 steps) to 79 s (7 steps) on 16 vCPUs (Intel Xeon), summing to 3.1 min."]}}